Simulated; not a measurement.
{"formula": "Bi2WO6", "space_group": "Pca2_1", "property": "point defect", "of": {"defect": "interstitial H"}, "method": {"name": "HSE06 supercell at one k-point, with the atoms held where r²SCAN left them after a search in PBEsol, and corrected for its size", "program": "VASP 6.6.1, with our DFT code for the band gap and the permittivities, and pydefect 0.10.1 for the correction", "known_error": "This sort of defect wasn't checked systematically, but donors' levels deeper than 0.1 eV were 0.3 eV from measured ones on average, and anion vacancies' 0.5 eV."}, "notes": ["Charges from +1 to −1 were calculated, in a supercell of 144 atoms whose images lie 11.0 Å apart. There, at one mean-value k-point, away from Γ, VASP relaxed eleven defect structures with PBEsol, and then, with r²SCAN, the best at each charge that the defect held. A relaxation stops, often at its first step in the second functional, once it is predicted to gain under 4 meV more in the first or 8 meV in the second, and that gain is counted. One that runs out of steps may have up to 50 meV left. The size correction (after Kumagai and Oba) uses a static permittivity of 34 to 49 by axis.", "Only its likeliest places were calculated, so a lower one may have been missed. Only the nearest neighbours are listed, so longer bonds may be left out.", "In such a compound of Bi and W, HSE06's gap may be too wide as well as too narrow, and the levels' depths err with it."], "caution": "Some of these results are doubtful; see the notes after them.", "values": {"host_band_gap_eV": 3.35, "stable_charges": null, "transition_levels": [{"charges": "+1/-1", "above_valence_band_eV": null, "below_conduction_band_eV": null}]}, "structure": {"cell": {"a": 5.48, "b": 16.569, "c": 5.5}, "sites": [["Bi", "4a", 0.0228, 0.0768, 0], ["Bi", "4a", 0.0242, 0.5768, 0.4917], ["W", "4a", -0.0042, 0.7503, 0.0297], ["O", "4a", 0.0701, 0.1422, 0.6092], ["O", "4a", 0.0755, 0.643, 0.0977], ["O", "4a", 0.2149, 0.7694, 0.7952], ["O", "4a", 0.2283, 0.2688, 0.8498], ["O", "4a", 0.2356, 1.0003, 0.2863], ["O", "4a", 0.2352, 0.5005, 0.7766]], "relaxed_in": "r²SCAN", "starting_structure": "a measured one from the Crystallography Open Database"}, "ground_state": {"method": "r²SCAN", "program": "our DFT code", "energy_above_hull_meV_per_atom": 0, "magnetic_order": "none"}, "notes_on_the_results": {"notes": ["VASP then ran HSE06 on four of the defect's structures and on the perfect cell, with the atoms held. Those are the states that were stable in r²SCAN or might become so, and the hybrid hasn't tested any other charge. The valence-band top is the perfect cell's highest level, moved by r²SCAN's step from its k-point to the true top, and the gap of 3.4 eV is HSE06's by our DFT code. These values leave out spin–orbit coupling, which narrows the ground state's gap by 0.03 eV.", "A carrier that is widely spread in r²SCAN isn't shown to be localised in the hybrid. In so small a cell its exchange with itself and the size correction then make its level too deep, so that isn't settled.", "As the Fermi level rises through the gap, the defect's charge seems to go from +1 to −1. (+1/−1) isn't settled, and came out 2.90 eV above the valence-band top and 0.45 eV below the conduction-band bottom. It takes more than one electron at once, but there the charge 0 lies 0.04 eV higher, so near that a negative U isn't shown.", "Counting from the valence-band top, the study from r²SCAN's energies, in the same gap, has (+1/−1) at 3.14 eV. Not all of that study's levels are settled.", "At a charge of +1, it has 1 O at 0.98 Å. At a charge of −1, it has 1 O at 0.97 Å.", "In r²SCAN the lowest state at a charge of −1 came from the proton's own structure, and lies 0.42 eV below the best from the other starting structures. From +1 to that state the H stays bonded to O, and the highest filled orbital then has its largest share, 13%, on one W.", "The remaining notes are on the crystal's structure and ground state.", "Without spin–orbit coupling, a wide gap in r²SCAN of an oxide of Bi is typically within about 10% of the measured edge of absorption."]}, "run_times": {"this_property": ["Our DFT code, r²SCAN single point (36 atoms, 18 k-points): 54 s on 4 vCPUs (Intel Xeon Platinum 8488C).", "Our DFT code, HSE06 single point with band energies (36 atoms, 18 k-points, bands at 1 k-point): 3.6 min on 16 vCPUs (AMD EPYC).", "Our DFT code, r²SCAN single point with band energies (36 atoms, 36 k-points, bands at 4 k-points): 41 s on 4 vCPUs (AMD EPYC).", "Our DFT code, r²SCAN DFPT Γ-point phonons, permittivity and Born charges with their ground state (36 atoms, 32 k-points, further k-points of its own for the field's response): 10 s on one H100 GPU.", "pydefect, finite-size charge corrections, 16 runs: 2 to 6 s each on 4 vCPUs (Intel Xeon), summing to 48 s.", "Its runs, timed or not, include those on the perfect crystal, and the semilocal search for the defect's structures."]}}